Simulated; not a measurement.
{"formula": "Cd5V3O(PO4)6", "space_group": "C2/c", "property": "band gap", "method": {"name": "HSE06, without phonons or spin–orbit coupling", "program": "dft", "known_error": "In our tests on seven magnetic oxides of Ti or V, HSE06's gap was 0.9 to 2.2 eV wider than the measured one."}, "notes": ["Excitations within a partly filled d shell can absorb light far below this gap.", "Coordinates of k are in the reciprocal axes of the conventional cell.", "The remaining notes are on the crystal's structure and ground state.", "r²SCAN+U can choose the wrong magnetic order, or give one to a crystal that really has none."], "caution": "The crystal's structure or ground state is in some doubt; see the notes after the results.", "structure": {"cell": {"a": 16.913, "b": 4.726, "c": 24.192, "beta": 103.05}, "sites": [["Cd", "4a", 0, 0, 0], ["Cd", "8f", 0.0599, 0.4776, 0.3821], ["Cd", "8f", 0.1671, 0.4789, 0.2096], ["V", "4e", 0, 0.9414, 0.25], ["V", "8f", 0.231, 0.0077, 0.587], ["P", "8f", 0.0717, 0.0437, 0.6406], ["P", "8f", 0.1496, 0.4726, 0.0027], ["P", "8f", 0.1763, 0.0095, 0.3252], ["O", "4e", 0, 0.2799, 0.25], ["O", "8f", 0.0031, 0.1413, 0.592], ["O", "8f", 0.0628, 0.1952, 0.697], ["O", "8f", 0.0651, 0.2765, 0.1477], ["O", "8f", 0.0693, 0.375, 0.477], ["O", "8f", 0.095, 0.1561, 0.8118], ["O", "8f", 0.1338, 0.2054, 0.0358], ["O", "8f", 0.1561, 0.1401, 0.6356], ["O", "8f", 0.168, 0.2679, 0.3621], ["O", "8f", 0.1835, 0.3762, 0.951], ["O", "8f", 0.1996, 0.1105, 0.2697], ["O", "8f", 0.2107, 0.3402, 0.5422], ["O", "8f", 0.2449, 0.1885, 0.8537]], "relaxed_in": "r²SCAN+U (U = 1 eV on V)", "starting_structure": "a measured one from the Crystallography Open Database"}, "values": {"band_gap_eV": 3.25, "gap_type": "direct", "valence_top_at": "Γ", "conduction_bottom_at": "Γ", "least_direct_gap_eV": 3.25, "sizes_of_the_largest_moments_within_atomic_spheres_μB": {"V": 1.5, "O": 0.1}}, "ground_state": {"method": "r²SCAN+U", "program": "dft", "energy_above_hull_meV_per_atom": 0, "band_gap_eV": 1.66, "magnetic_order": "ferrimagnetic", "kind_of_order_is_decided_in_this_method": false}, "notes_on_the_results": {"notes": ["Both edges belong to the majority spin.", "The valence bands are as high at the zone-boundary point k = (1, 0, 0), to within 0.01 eV.", "The remaining notes are on the crystal's structure and ground state.", "The magnetic order is undecided, since the lowest states are too close to rank with confidence.", "The gap depends on the order: in r²SCAN+U and on the same k-points, another state, with opposed spins and no net moment, has a gap that is 0.11 eV wider."]}, "run_times": {"this_property": ["HSE06 single point with band energies (78 atoms, 12 k-points, bands at 2 k-points, spin-polarised): 6.9 min on 32 vCPUs (Intel Xeon)."]}}